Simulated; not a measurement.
{"formula": "La3Ti2O7", "space_group": "Fmmm", "property": "electric field gradients and quadrupole couplings", "method": {"name": "r²SCAN+U (U = 1.4 eV on Ti)", "program": "dft", "known_error": "In our tests on 74 crystals, none a known magnet or with a U, 83 quadrupole couplings lay typically 10% from the measured ones, but small ones can be far off, and in four salts with nearly degenerate d orbitals Fe's Mössbauer splittings were mostly 1.6 to 3 times too large."}, "notes": ["The gradients are for atoms at rest. Vzz is the tensor's principal value of largest size. A coupling is the size of eQVzz/h, for the isotope's tabulated quadrupole moment Q (Stone, IAEA, INDC(NDS)-0833, 2021). A site's number counts its element's sites in the structure's order.", "The gradients are those of the magnetic state, whose order, uneven filling of the orbitals or slight distortion can give a site a gradient or an asymmetry that the structure's symmetry forbids. Where it makes a site's atoms differ, the largest is given. An NQR line leaves out the hyperfine field of that order, which would split it.", "The remaining notes are on the crystal's structure and ground state.", "r²SCAN+U can choose the wrong magnetic order, or give one to a crystal that really has none.", "A U can give moments to a compound with one d electron that really has none, as it does the metal SrVO₃, and VO₂, whose ions really pair.", "With a U, an order of the d orbitals can distort a crystal far more than it really does."], "caution": "Some of these results are doubtful; see the notes after them.", "values": {"sites": {"La1": {"Vzz_1e21_V_per_m2": -5.7, "asymmetry": 0.01, "Vzz_axis": "along a (towards a neighbouring O)", "isotope": "139La", "quadrupole_coupling_size_MHz": 28.4, "highest_NQR_line_MHz": 6.09}, "La2": {"Vzz_1e21_V_per_m2": -14.7, "asymmetry": 0.6, "Vzz_axis": "along c (towards a neighbouring O)", "isotope": "139La", "quadrupole_coupling_size_MHz": 73.4, "highest_NQR_line_MHz": 15.1}, "Ti": {"Vzz_1e21_V_per_m2": -5.02, "asymmetry": 0.44, "isotope": "49Ti", "quadrupole_coupling_size_MHz": 30.0, "highest_NQR_line_MHz": 6.3}, "O1": {"Vzz_1e21_V_per_m2": 1.21, "asymmetry": 0.29, "isotope": "17O", "quadrupole_coupling_size_MHz": 0.751, "highest_NQR_line_MHz": 0.222}, "O2": {"Vzz_1e21_V_per_m2": -2.0, "asymmetry": 0.73, "isotope": "17O", "quadrupole_coupling_size_MHz": 1.24, "highest_NQR_line_MHz": 0.342}, "O3": {"Vzz_1e21_V_per_m2": -1.78, "asymmetry": 0.41, "isotope": "17O", "quadrupole_coupling_size_MHz": 1.1, "highest_NQR_line_MHz": 0.32}}}, "structure": {"cell": {"a": 5.434, "b": 5.735, "c": 20.561}, "sites": [["La", "4a", 0, 0, 0], ["La", "8i", 0, 0, 0.1843], ["Ti", "8i", 0, 0, 0.4021], ["O", "4b", 0, 0, 0.5], ["O", "8i", 0, 0, 0.2973], ["O", "16j", 0.25, 0.25, 0.0977]], "relaxed_in": "r²SCAN+U (U = 1.4 eV on Ti)", "starting_structure": "a calculated one from the Alexandria database"}, "ground_state": {"method": "r²SCAN+U", "program": "dft", "energy_above_hull_meV_per_atom": 104, "magnetic_order": "antiferromagnetic"}, "notes_on_the_results": {"notes": ["At Ti, O1, O2 and O3, a coarser mesh of k-points may change the gradient by up to a quarter, or by 0.04 × 10²¹ V/m² where it is small.", "The remaining notes are on the crystal's structure and ground state.", "The crystal's relaxation began in space group I4/mmm with 12 atoms in the primitive cell, and didn't keep that symmetry.", "The lowest calculated mixture of competing phases rests on the fitted energy of Ti, with which that metal's compounds are usually off by 0.1 eV for each of its atoms, and seldom by over 0.3. Alloys and other metal-rich compounds of Ti are left out in r²SCAN+U, and one of them might lower the mixture.", "The electrons with a U may settle in several states, and this is the lowest that a search found in this cell.", "The crystal comes out as a metal with its U, which suits insulators: a U favours moments, and an order of charges or orbitals that would open a gap can be missed."]}, "run_times": {"this_property": ["r²SCAN+U single point with electric field gradients, 2 runs (24 atoms, spin-polarised): 50 s (280 k-points) and 88 s (576 k-points) on 16 vCPUs (AMD EPYC)."]}}